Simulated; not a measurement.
{"formula": "AgNpTiS4", "space_group": "Imma", "property": "relaxed structure and formation energy", "method": {"name": "r²SCAN", "program": "dft", "known_error": "On compounds of Pa to Cm in our tests, with or without rVV10, it missed over 50 measured formation enthalpies by 0.07 to 0.08 eV per atom and 147 volumes by 2.2% on average."}, "notes": ["A learned potential took the relaxation's first steps, and DFT finished it. No distortion of lower symmetry was looked for, except any that an order of spins or orbitals brings, so the crystal may be unstable against one.", "The values with spin–orbit coupling rest on a further run, with no atom moved and the spins started along c. All the others leave it out. With Pa to Cm we haven't tested the coupling's effect on the formation energy against measurement, and it can differ much between functionals and between programs.", "The hull is built from a list of measured and predicted phases of these elements, in the same method. Most of those were relaxed by a learned potential and then loosely by DFT, which in a few left the potential's cell as it was.", "In our tests the cohesive energies of 22 transition metals missed by 0.4 eV per atom on average, and a compound carries its elements' errors in proportion.", "In our tests the cohesive energies of Th to Cm missed by up to 1 eV per atom.", "The states at the Fermi level are averaged over about 0.1 eV.", "A label such as S1 counts that element's sites, in the structure's order.", "Our list of phases has no other structure of this formula, so none was compared.", "A partly filled 5f shell has several states in r²SCAN, and a calculation can end in one that is up to 0.1 eV per atom above the lowest, with another gap and another ranking of the magnetic orders.", "The moments on neptunium are the spins alone, without the orbital moment, which opposes the spin and is usually as large or larger. The real moments on neptunium, and their order, may be quite different, or they may vanish.", "Neptunium has no stable isotope, so this crystal is radioactive.", "Without a U, r²SCAN can turn an insulating sulfide or selenide with moments into a metal, as r²SCAN did GaV₄S₈ in our tests, though most such metals had no gap in HSE06 either.", "r²SCAN can give a metal moments that are too large, or that the real one lacks, and can choose the wrong order."], "caution": "Some of these results are doubtful; see the notes after them.", "values": {"formation_energy_eV_per_atom": -1.432, "energy_above_hull_meV_per_atom": 32, "cohesive_energy_eV_per_atom": 4.82, "band_gap_eV": 0.0, "states_at_fermi_level_per_eV_per_atom": 0.27, "unenhanced_sommerfeld_coefficient_mJ_per_K2_per_mol_of_atoms": 0.63, "density_g_per_cm3": 5.51, "volume_Å3_per_atom": 22.42, "magnetic_order": "ferromagnetic", "kind_of_order_is_decided_in_this_method": false, "net_moment_μB_per_formula_unit": 4.0, "formation_energy_with_spin_orbit_eV_per_atom": -1.399, "band_gap_with_spin_orbit_eV": 0.0, "states_at_fermi_level_with_spin_orbit_per_eV_per_atom": 0.26, "dimensions_of_bonding": 3, "is_polar": false, "nearest_neighbours_Å": {"Ti–S": 2.45, "Ag–S": 2.55, "Np–S": 2.72}, "neighbours": {"Ag": "4 S (2 at 2.55 and 2 at 2.58 Å) [AgS₄, with angles of 89, 107 and 131°]", "Np": "6 S (4 at 2.72 and 2 at 2.74 Å) [NpS₆ octahedron, angles 80 to 100°]", "Ti": "6 S (2 at 2.45 and 4 at 2.49 Å) [TiS₆ octahedron, angles 86 to 94°]", "S1": "2 Ti at 2.49 Å, 1 Ag at 2.55 Å and 1 Np at 2.74 Å", "S2": "1 Ti at 2.45 Å, 1 Ag at 2.58 Å and 2 Np at 2.72 Å"}, "shortest_distances_of_other_pairs_Å": {"Ti–Ti": 3.63, "Np–Ti": 3.82}, "lowest_mixture_of_other_formulas": [{"formula": "AgTi4S8", "space_group": "C2/m", "share_of_atoms": 0.464, "formation_energy_eV_per_atom": -1.387, "structure_is_by_analogy": true}, {"formula": "Np3S5", "space_group": "Pnma", "share_of_atoms": 0.381, "formation_energy_eV_per_atom": -2.105, "structure_is_from": "the Materials Project"}, {"formula": "Ag2S", "space_group": "Cmcm", "share_of_atoms": 0.143, "formation_energy_eV_per_atom": -0.125, "structure_is_from": "the Materials Project"}, {"formula": "Ag", "share_of_atoms": 0.012}], "energy_above_that_mixture_meV_per_atom": 32}, "structure": {"cell": {"a": 7.263, "b": 8.035, "c": 10.756}, "sites": [["Ag", "4e", 0, 0.25, 0.6482], ["Np", "4a", 0, 0, 0], ["Ti", "4c", 0.25, 0.25, 0.25], ["S", "8h", 0, 0.0383, 0.2533], ["S", "8i", 0.2507, 0.25, 0.0223]], "relaxed_in": "r²SCAN", "before_relaxation": {"source": "a calculated one from the Alexandria database", "space_group": "Imma", "cell": {"a": 7.287, "b": 8.067, "c": 10.53}, "sites": [["Ag", "4e", 0, 0.25, 0.6535], ["Np", "4a", 0, 0, 0], ["Ti", "4c", 0.25, 0.25, 0.25], ["S", "8h", 0, 0.0391, 0.2535], ["S", "8i", 0.243, 0.25, 0.0155]]}}, "notes_on_the_results": {"notes": ["Through its 4 S, Ag shares corners with 6 Np and 6 Ti. Through its 6 S, Np shares edges with 2 Np and 4 Ti, and corners with 6 Ag. Through its 6 S, Ti shares edges with 4 Np and 2 Ti, and corners with 6 Ag.", "The formation energy is relative to fcc Ag, α-Np, ω-Ti (lower in r²SCAN than its usual form) and orthorhombic S₈.", "The magnetic order is undecided, since the lowest states are too close to rank with confidence.", "It has no gap, as the valence and conduction bands overlap, by at least 0.28 eV. r²SCAN puts the filled 5f levels of neptunium too high and the empty ones too low, which can close a gap, and then makes its magnetic order unreliable.", "With spin–orbit coupling it has no gap, as the valence and conduction bands, of both spins together, overlap by at least 0.36 eV. Without it there is none, as they overlap by at least 0.28 eV. The two overlaps come from different k-points, so a change in them needn't all be the coupling's."]}, "run_times": {"relaxation_and_ground_state": ["The learned potential PET-OMat, first guess at the structure, which DFT may not use (14 atoms): 6 s on 4 vCPUs (AMD EPYC).", "r²SCAN single point (14 atoms, 45 k-points, spin-polarised): 55 s on 4 vCPUs (Intel Xeon).", "r²SCAN single point, 18 runs (spin-polarised): from 22 s (14 atoms, 144 k-points, light settings) to 16 min (56 atoms, 96 k-points) on 16 vCPUs (Intel Xeon), summing to 44 min.", "r²SCAN relaxation, 2 runs (spin-polarised): 3.6 min (14 atoms, 144 k-points, 7 steps) and 29 min (56 atoms, 36 k-points, 9 steps) on 16 vCPUs (Intel Xeon).", "r²SCAN single point with band energies, 4 runs (14 atoms, 384 k-points, spin-polarised): from 74 s (bands at 11 k-points) to 2.4 min (bands at 131 k-points) on 16 vCPUs (Intel Xeon), summing to 6.6 min.", "r²SCAN single point with density of states (14 atoms, 4×4×4 k-mesh, 8×8×8 k-mesh for the density of states, spin-polarised): 36 s on 16 vCPUs (Intel Xeon).", "r²SCAN+SOC single point with density of states (14 atoms, 4×4×4 k-mesh, 8×8×8 k-mesh for the density of states): 8.3 min on 16 vCPUs (Intel Xeon).", "r²SCAN+SOC single point with band energies (14 atoms, 4×4×4 k-mesh, bands at 15 k-points): 4.8 min on 16 vCPUs (Intel Xeon).", "Together these used 26 vCPU-hours."]}}